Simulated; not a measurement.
{"formula": "CsNdTa2O7", "space_group": "P4/mmm", "property": "band gap", "method": {"name": "HSE06, without phonons or spin–orbit coupling, but for the values that name the coupling", "program": "our DFT code", "known_error": "In our tests on 25 oxides of early transition metals to which it gave 2 to 4 eV, HSE06 missed the measured gap, mostly an edge of absorption, by 0.4 eV on average, and was usually too wide."}, "notes": ["Real 4f levels can lie within the gap, and absorb light below it.", "The remaining notes are on the crystal's structure and ground state.", "Nd is calculated as trivalent, with its 4f electrons held in the core, so their moment and levels are left out. Its PAW file is pslibrary's, regenerated with an added f projector that was set by agreement with VASP.", "The ground state's values with spin–orbit coupling are our DFT code's without it, plus the changes that VASP finds in r²SCAN, since our DFT code can't add it with our PAW files that hold 4f electrons in the core."], "structure": {"cell": {"a": 3.882, "c": 11.376}, "sites": [["Cs", "1a", 0, 0, 0], ["Nd", "1b", 0, 0, 0.5], ["Ta", "2h", 0.5, 0.5, 0.3036], ["O", "1d", 0.5, 0.5, 0.5], ["O", "2h", 0.5, 0.5, 0.1467], ["O", "4i", 0, 0.5, 0.3417]], "relaxed_in": "r²SCAN", "starting_structure": "a calculated one from the Open Quantum Materials Database"}, "values": {"band_gap_eV": 3.65, "gap_type": "indirect", "valence_top_at": "M", "conduction_bottom_at": "Γ", "least_direct_gap_eV": 3.97, "least_direct_gap_at": "Γ", "band_gap_with_spin_orbit_eV": 3.62, "least_direct_gap_with_spin_orbit_eV": 3.88}, "measured": ["Measured on CsNdTa2O7 (phase not stated): band gap 4.4 eV (powder)."], "ground_state": {"method": "r²SCAN", "program": "our DFT code", "energy_above_hull_meV_per_atom": 32, "band_gap_eV": 2.62, "band_gap_with_spin_orbit_eV": 2.59, "magnetic_order_without_4f_moments": "none"}, "notes_on_the_results": {"notes": ["The gap with spin–orbit coupling is HSE06's, less the 0.03 eV that the coupling takes from the gap in VASP's r²SCAN on this structure. That is only an estimate. The least direct gap with it is estimated in the same way. The coupling can't be added in our DFT code, since our PAW files with 4f electrons in the core are only scalar-relativistic."]}, "run_times": {"this_property": ["Our DFT code, HSE06 single point with band energies (11 atoms, 50 k-points, bands at 5 k-points): 51 s on 16 vCPUs (AMD EPYC)."]}}